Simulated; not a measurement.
{"material": "amorphous Si₅₇Ca₄₃ oxynitride with 31% N", "family": "silicate glasses and oxynitrides", "design": {"base": "Si", "second": "Ca", "second_percent": 43, "third": null, "third_percent": 0, "fourth": null, "fourth_percent": 0, "nitrogen": 31}, "nominal_atomic_percent": {"Ca": 18.23, "N": 17.86, "O": 39.75, "Si": 24.16}, "method": "One cell of this glass, which learned potentials quenched from the melt and DFT then relaxed. One cell's values scatter about the glass's. Springs kept the hot anions from pairing. So fast a quench leaves more disorder than a real glass has, and the composition may really crystallise or unmix. VASP then calculated the cells in r²SCAN+rVV10 at one k-point, without spin. A cell counts as relaxed if no force is over 0.15 eV/Å. A learned potential proposes how the ions follow a strain or a field, and directions in which it slides are pinned. That can leave one cell's modulus a fifth too high. The moduli are Voigt's averages, an upper bound. Neighbours are counted within 1.32 times the cation's usual distance to its three nearest anions, and their means are over the cations. The mean bond length averages each kind of bond's median. The formation energy is from the elements' crystals and molecules, whose runs had their own cutoff and k-meshes, with no correction. The electrons' responses are plain r²SCAN's. The spectrum is of independent electrons on a finer mesh, with the empty bands raised by HSE06's shift. Tauc's line is fitted where α is 30,000 to 200,000 per cm, and no gap is given where it ends well below the cells' lowest transitions. The index is at 633 nm, from ε∞ in a finite field, with that spectrum's dispersion.", "check_against_measurements": {"summary": "Against measurements on dense films and bulk glasses of oxides and oxynitrides, this method's mean error, and its root-mean-square error in a change, were: density 1% low and 5% (45 cases); Young's modulus 18% low and 21% (29 cases); index 1% high and 3% (34 cases); dielectric constant κ 3% low and 37% (76 cases); Tauc gap 13% low and 23% (31 cases, and 1 with no value). Over amorphous materials of all sorts, they were 1% high and 2% for 50 bond lengths, and 1% high and 13% for 53 coordination numbers. No formation energy or thermal conductivity was compared.", "properties": {"density": {"bar": "met", "least_change_taken_as_resolved": "12%"}, "Young's modulus": {"bar": "missed, with an error in a change of 21% (23% among films), against a bar of 11% and 64% for predicting no change", "least_change_taken_as_resolved": "26%"}, "refractive index": {"bar": "missed, with an error in a change of 4.1% among films, against a bar of 3.5% and 19% for predicting no change", "least_change_taken_as_resolved": "7%"}, "dielectric constant κ": {"bar": "missed, with an error in a change of 37% (45% among films), against a bar of 15% and 90% for predicting no change", "least_change_taken_as_resolved": "57%"}, "Tauc gap": {"bar": "missed, with an error in a change of 23%, against a bar of 9% and 39% for predicting no change", "least_change_taken_as_resolved": "26%"}, "mean bond length": {"bar": "missed, with an error in a change of 2.7% among films, against a bar of 2% and 22% for predicting no change", "least_change_taken_as_resolved": "4%"}, "mean coordination number": {"bar": "missed, with an error in a change of 13% (15% among films), against a bar of 10% and 69% for predicting no change", "least_change_taken_as_resolved": "17%"}}}, "atoms_in_the_cell": {"Ca": 19, "N": 18, "O": 40, "Si": 24}, "density_g_per_cm3": 2.941, "youngs_modulus_gpa": 111.915, "mean_coordination": 5.047, "mean_bond_length_angstrom": 2.089, "formation_energy_ev_per_atom": -2.608, "static_dielectric_constant": 9.61, "refractive_index": 1.776, "tauc_gap_ev": 5.422, "bulk_modulus_gpa": 85.262, "shear_modulus_gpa": 43.675, "electronic_dielectric_constant": 3.082, "hse06_gap_between_levels_at_gamma_ev": 4.309, "failures": [], "structure_from_the_learned_potential": {"cubic_cell_side_angstrom": 10.982, "positions_angstrom": {"Ca": [[9.707, 5.681, 9.929], [0.997, 0.279, 4.955], [1.314, 8.214, 9.035], [7.624, 3.91, 7.771], [2.986, 3.598, 4.498], [7.361, 0.406, 6.287], [10.485, 1.758, 8.051], [9.939, 0.593, 2.006], [3.585, 5.753, 7.342], [4.365, 0.467, 4.511], [6.102, 10.901, 0.27], [4.599, 2.82, 1.398], [3.829, 8.736, 1.417], [1.391, 3.5, 10.448], [10.793, 3.831, 2.49], [6.591, 4.251, 4.404], [7.114, 7.196, 1.451], [3.64, 0.206, 9.06], [6.783, 7.637, 5.709]], "N": [[3.495, 7.009, 3.509], [9.199, 10.754, 8.077], [1.276, 10.213, 1.561], [3.759, 2.045, 6.217], [10.581, 5.779, 6.654], [10.284, 0.035, 10.681], [1.576, 1.53, 0.695], [0.927, 7.353, 2.348], [1.659, 7.204, 5.16], [2.719, 2.375, 8.826], [3.709, 4.241, 10.655], [8.769, 9.516, 5.702], [1.856, 3.981, 6.637], [6.29, 8.062, 8.266], [9.829, 7.17, 4.782], [4.923, 6.435, 1.174], [7.591, 0.197, 2.257], [9.429, 4.334, 4.339]], "O": [[4.456, 7.906, 5.803], [4.534, 4.456, 3.014], [6.01, 9.102, 1.892], [9.155, 2.357, 6.342], [4.934, 1.815, 10.218], [2.405, 1.29, 3.415], [8.954, 8.062, 8.176], [7.97, 1.184, 10.199], [1.245, 1.253, 6.869], [3.93, 0.192, 1.599], [7.01, 2.61, 1.295], [2.367, 9.279, 3.582], [10.514, 1.829, 3.988], [0.068, 8.639, 6.918], [9.554, 2.621, 0.991], [1.8, 10.276, 9.828], [3.607, 8.66, 8.138], [4.351, 6.642, 9.505], [2.961, 9.685, 5.769], [2.454, 6.724, 0.218], [6.473, 2.552, 6.405], [10.871, 3.991, 8.679], [1.565, 6.066, 8.332], [5.571, 1.953, 3.314], [7.846, 9.585, 10.104], [10.977, 7.52, 10.691], [5.182, 10.501, 6.977], [7.871, 6.96, 10.318], [4.757, 9.263, 10.327], [10.675, 9.521, 3.641], [6.211, 10.044, 4.427], [1.563, 4.896, 3.378], [4.819, 4.519, 5.836], [7.959, 2.245, 3.97], [5.041, 3.702, 8.243], [8.185, 8.675, 3.183], [0.293, 5.159, 0.691], [8.15, 3.809, 9.997], [7.845, 5.59, 6.118], [6.227, 6.403, 3.558]], "Si": [[8.224, 2.617, 0.093], [9.346, 8.727, 4.342], [1.841, 6.439, 3.552], [2.392, 0.642, 1.898], [9.369, 2.701, 4.769], [4.895, 8.161, 9.163], [4.98, 3.104, 6.647], [7.047, 1.693, 2.734], [9.482, 9.325, 7.229], [4.119, 3.051, 9.504], [0.932, 0.03, 10.974], [8.93, 10.82, 9.766], [0.991, 9.016, 2.691], [3.915, 5.886, 10.933], [4.225, 9.278, 6.744], [3.035, 8.21, 4.771], [6.933, 9.819, 3.006], [0.148, 7.248, 5.956], [4.784, 6.054, 2.832], [0.751, 4.863, 7.558], [0.875, 6.674, 0.737], [2.364, 2.426, 7.161], [9.343, 5.592, 5.427], [7.677, 8.131, 9.227]]}}, "structure_relaxed_by_dft": {"cubic_cell_side_angstrom": 10.954, "positions_angstrom": {"Ca": [[9.676, 5.674, 9.905], [0.995, 0.262, 4.954], [1.3, 8.217, 8.999], [7.666, 3.879, 7.738], [2.994, 3.586, 4.489], [7.32, 0.399, 6.261], [10.47, 1.754, 8.041], [9.912, 0.573, 2.008], [3.578, 5.737, 7.323], [4.339, 0.466, 4.484], [6.064, 10.872, 0.273], [4.567, 2.796, 1.411], [3.816, 8.706, 1.412], [1.378, 3.488, 10.417], [10.822, 3.76, 2.479], [6.568, 4.233, 4.394], [7.103, 7.165, 1.453], [3.638, 0.21, 9.007], [6.762, 7.594, 5.662]], "N": [[3.485, 6.984, 3.499], [9.167, 10.74, 8.057], [1.286, 10.184, 1.544], [3.756, 2.03, 6.207], [10.547, 5.759, 6.629], [10.254, 0.041, 10.657], [1.577, 1.532, 0.695], [0.916, 7.332, 2.342], [1.657, 7.186, 5.15], [2.702, 2.367, 8.806], [3.684, 4.224, 10.645], [8.748, 9.506, 5.679], [1.857, 3.976, 6.622], [6.271, 8.043, 8.223], [9.806, 7.155, 4.76], [4.925, 6.423, 1.168], [7.564, 0.201, 2.248], [9.418, 4.323, 4.291]], "O": [[4.458, 7.9, 5.772], [4.526, 4.439, 3.004], [5.979, 9.071, 1.888], [9.156, 2.397, 6.34], [4.915, 1.799, 10.203], [2.391, 1.298, 3.409], [8.943, 8.046, 8.159], [7.934, 1.185, 10.191], [1.239, 1.247, 6.845], [3.937, 0.191, 1.62], [6.985, 2.636, 1.313], [2.376, 9.26, 3.565], [10.492, 1.804, 3.985], [0.073, 8.633, 6.889], [9.525, 2.603, 1.007], [1.801, 10.266, 9.783], [3.592, 8.612, 8.106], [4.346, 6.604, 9.476], [2.947, 9.67, 5.76], [2.457, 6.715, 0.228], [6.469, 2.55, 6.395], [10.836, 3.983, 8.656], [1.558, 6.062, 8.307], [5.552, 1.955, 3.33], [7.808, 9.563, 10.078], [10.953, 7.516, 10.66], [5.159, 10.497, 6.996], [7.846, 6.941, 10.288], [4.734, 9.236, 10.294], [10.65, 9.501, 3.622], [6.182, 10.02, 4.423], [1.573, 4.874, 3.366], [4.807, 4.513, 5.826], [7.937, 2.223, 3.989], [5.018, 3.696, 8.231], [8.154, 8.654, 3.171], [0.287, 5.146, 0.692], [8.134, 3.811, 9.983], [7.82, 5.558, 6.081], [6.215, 6.388, 3.558]], "Si": [[8.195, 2.616, 0.103], [9.32, 8.708, 4.326], [1.832, 6.421, 3.544], [2.39, 0.641, 1.894], [9.353, 2.7, 4.755], [4.879, 8.126, 9.135], [4.973, 3.094, 6.641], [7.026, 1.695, 2.74], [9.453, 9.312, 7.207], [4.101, 3.043, 9.49], [0.933, 0.038, 10.937], [8.897, 10.797, 9.746], [0.997, 8.996, 2.675], [3.91, 5.865, 10.912], [4.217, 9.262, 6.728], [3.037, 8.185, 4.755], [6.905, 9.794, 2.996], [0.145, 7.23, 5.943], [4.775, 6.038, 2.819], [0.743, 4.855, 7.532], [0.876, 6.662, 0.737], [2.36, 2.42, 7.139], [9.323, 5.573, 5.392], [7.651, 8.113, 9.195]]}}, "run_times": ["melt and quench on the learned potential PET-MAD-S 1.6 (with VASP's single points, to correct its pressure), 4 runs (99 to 102 atoms): 4,793 to 5,213 s each on 4 vCPUs (AMD EPYC).", "r²SCAN+rVV10 relaxation in VASP, 6 runs (99 to 102 atoms): 260 to 589 s each on 16 vCPUs (AMD EPYC, Intel Xeon).", "r²SCAN response to a field in VASP, 4 runs (99 to 102 atoms): 984 to 2,523 s each on 16 vCPUs (AMD EPYC).", "r²SCAN+rVV10 force constants in VASP, 4 runs (99 to 102 atoms): 506 to 829 s each on 16 vCPUs (AMD EPYC, Intel Xeon).", "r²SCAN+rVV10 elastic constants in VASP, 6 runs (99 to 102 atoms): 674 to 852 s each on 16 vCPUs (AMD EPYC, Intel Xeon).", "HSE06 levels in VASP, 4 runs (99 to 102 atoms): 116 to 214 s each on 16 vCPUs (AMD EPYC, Intel Xeon).", "r²SCAN optical spectrum in VASP, 4 runs (99 to 102 atoms): 416 to 697 s each on 16 vCPUs (AMD EPYC, Intel Xeon).", "melt and quench on the learned potential PET-MAD-S 1.6, 2 runs (101 atoms): 4,122 to 4,444 s each on 4 vCPUs (AMD EPYC, Intel Xeon)."]}